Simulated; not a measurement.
{"series": "GaN with 4 X on cation sites and 2 Nb on cation sites, in a cell of 48 formula units, stress-free", "what_changes": "the element X", "about": "These values are gathered from the members' own records, and the series may have further members that aren't given here. A pair of members is compared in the methods that have both. The methods disagree on it if two put it in opposite orders, each by more than any stated margin, and it's otherwise too close to tell if one is within that margin. Signs are counted likewise. A percentage is null where the mean size is within the margin. Agreement between methods doesn't show that they're right.", "quantities": [{"quantity": "the rock salt phase's energy over the wurtzite phase's, in meV per formula unit", "methods_and_checks": ["DFT, from structures that the learned potential PET-MAD proposed. Each semilocal functional has its own relaxations, and any other method is a single point on those of r²SCAN+rVV10. Rock salt's cations are always quasi-random. The nearest checks against measurements follow, for r²SCAN+rVV10. The dopant's share past which rock salt is lower than wurtzite, against where it first appears in films: 33% off on 4 values (mark 25%). This missed our marks. It's 49% against 35 to 40% in AlScN, 37% against 58% in ZnMgO, and 19% against 30% in AlCrN."], "members": [{"member": "Mg", "r²SCAN+rVV10": 717.0, "r²SCAN": 771.6, "PBEsol": 684.2, "LDA": 694.9, "HSE06": 779.1}, {"member": "Ca", "note": "Its own record lists a doubt. In r²SCAN, the rock salt phase distorted past our own limit of 0.40 Å rms.", "r²SCAN+rVV10": 685.3, "PBEsol": 647.3, "LDA": 655.0, "HSE06": 754.3}, {"member": "Zn", "r²SCAN+rVV10": 792.5, "r²SCAN": 847.6, "PBEsol": 762.5, "LDA": 778.8, "HSE06": 853.6}], "agreement": {"margin": 2.0, "all methods": {"on_each_member's_sign": {"agree": 3, "disagree": 0}, "on_each_pair's_order": {"agree": 3, "disagree": 0}}, "PBEsol against r²SCAN+rVV10": {"on_each_member's_sign": {"agree": 3, "disagree": 0}, "on_each_pair's_order": {"agree": 3, "disagree": 0}, "mean_difference": -33.6, "mean_absolute_difference_as_percent_of_the_mean_size": 4.6, "mean_absolute_difference_in_changes_between_members_as_percent_of_their_mean_size": 7.5}, "LDA against r²SCAN+rVV10": {"on_each_member's_sign": {"agree": 3, "disagree": 0}, "on_each_pair's_order": {"agree": 3, "disagree": 0}, "mean_difference": -22.0, "mean_absolute_difference_as_percent_of_the_mean_size": 3.0, "mean_absolute_difference_in_changes_between_members_as_percent_of_their_mean_size": 15.5}, "HSE06 against r²SCAN+rVV10": {"on_each_member's_sign": {"agree": 3, "disagree": 0}, "on_each_pair's_order": {"agree": 3, "disagree": 0}, "mean_difference": 64.1, "mean_absolute_difference_as_percent_of_the_mean_size": 8.8, "mean_absolute_difference_in_changes_between_members_as_percent_of_their_mean_size": 7.4}, "r²SCAN against r²SCAN+rVV10": {"on_each_member's_sign": {"agree": 2, "disagree": 0}, "on_each_pair's_order": {"agree": 1, "disagree": 0}, "mean_difference": 54.9, "mean_absolute_difference_as_percent_of_the_mean_size": 7.3, "mean_absolute_difference_in_changes_between_members_as_percent_of_their_mean_size": 0.7}}}, {"quantity": "the wurtzite phase's gap, in eV", "methods_and_checks": ["DFT, from structures that the learned potential PET-MAD proposed. Each semilocal functional has its own relaxations, and any other method is a single point on those of r²SCAN+rVV10. The gap counts a defect's level. The nearest checks against measurements follow. The HSE06 gap, against AlScN, AlBN, AlYN and ZnMgO films: 12% off on 13 values (mark 10%); the changes are 39% off; 7 of 8 go the right way. This missed our marks."], "members": [{"member": "Mg", "r²SCAN+rVV10": 2.32, "r²SCAN": 2.32, "PBEsol": 1.85, "LDA": 2.05, "HSE06": 3.19}, {"member": "Ca", "r²SCAN+rVV10": 1.94, "r²SCAN": 1.94, "PBEsol": 1.51, "LDA": 1.7, "HSE06": 2.84}, {"member": "Zn", "r²SCAN+rVV10": 2.11, "r²SCAN": 2.11, "PBEsol": 1.66, "LDA": 1.87, "HSE06": 3.01}], "agreement": {"margin": 0.03, "all methods": {"on_each_member's_sign": {"agree": 3, "disagree": 0}, "on_each_pair's_order": {"agree": 3, "disagree": 0}}, "r²SCAN against r²SCAN+rVV10": {"on_each_member's_sign": {"agree": 3, "disagree": 0}, "on_each_pair's_order": {"agree": 3, "disagree": 0}, "mean_difference": 0.0, "mean_absolute_difference_as_percent_of_the_mean_size": 0.0, "mean_absolute_difference_in_changes_between_members_as_percent_of_their_mean_size": 0.0}, "PBEsol against r²SCAN+rVV10": {"on_each_member's_sign": {"agree": 3, "disagree": 0}, "on_each_pair's_order": {"agree": 3, "disagree": 0}, "mean_difference": -0.45, "mean_absolute_difference_as_percent_of_the_mean_size": 21.2, "mean_absolute_difference_in_changes_between_members_as_percent_of_their_mean_size": 10.5}, "LDA against r²SCAN+rVV10": {"on_each_member's_sign": {"agree": 3, "disagree": 0}, "on_each_pair's_order": {"agree": 3, "disagree": 0}, "mean_difference": -0.25, "mean_absolute_difference_as_percent_of_the_mean_size": 11.8, "mean_absolute_difference_in_changes_between_members_as_percent_of_their_mean_size": 7.9}, "HSE06 against r²SCAN+rVV10": {"on_each_member's_sign": {"agree": 3, "disagree": 0}, "on_each_pair's_order": {"agree": 3, "disagree": 0}, "mean_difference": 0.89, "mean_absolute_difference_as_percent_of_the_mean_size": 41.9, "mean_absolute_difference_in_changes_between_members_as_percent_of_their_mean_size": 7.9}}}, {"quantity": "the barrier to uniform reversal by the layered hexagonal structure, in meV per formula unit", "methods_and_checks": ["DFT, from structures that the learned potential PET-MAD proposed. Each semilocal functional has its own relaxations, and any other method is a single point on those of r²SCAN+rVV10. A barrier is its top over the starting state, so it leaves out the larger climb from any lower structure on the way. Barriers have no measured values. The nearest checks against measurements follow, for r²SCAN+rVV10. The steepest slope of a uniform reversal's energy against its polarisation, in stress-free cells, against alloy films' coercive fields: 4.0 times as large on 9 values (mark 50%). This missed our marks. In clamped AlScN it's 6 times. Films switch by nuclei and moving walls. That slope's relative changes, against those of coercive fields: the changes are 39% off; 12 of 14 go the right way. This met our marks."], "members": [{"member": "Mg", "r²SCAN+rVV10": 389.1, "r²SCAN": 396.3, "PBEsol": 368.6, "LDA": 381.4, "HSE06": 391.6}, {"member": "Ca", "r²SCAN+rVV10": 373.0, "r²SCAN": 381.0, "PBEsol": 350.0, "LDA": 360.8, "HSE06": 378.4}, {"member": "Zn", "r²SCAN+rVV10": 413.1, "r²SCAN": 418.8, "PBEsol": 391.8, "LDA": 407.2, "HSE06": 413.3}], "agreement": {"margin": 2.0, "all methods": {"on_each_member's_sign": {"agree": 3, "disagree": 0}, "on_each_pair's_order": {"agree": 3, "disagree": 0}}, "r²SCAN against r²SCAN+rVV10": {"on_each_member's_sign": {"agree": 3, "disagree": 0}, "on_each_pair's_order": {"agree": 3, "disagree": 0}, "mean_difference": 6.97, "mean_absolute_difference_as_percent_of_the_mean_size": 1.8, "mean_absolute_difference_in_changes_between_members_as_percent_of_their_mean_size": 5.7}, "PBEsol against r²SCAN+rVV10": {"on_each_member's_sign": {"agree": 3, "disagree": 0}, "on_each_pair's_order": {"agree": 3, "disagree": 0}, "mean_difference": -21.6, "mean_absolute_difference_as_percent_of_the_mean_size": 5.5, "mean_absolute_difference_in_changes_between_members_as_percent_of_their_mean_size": 6.2}, "LDA against r²SCAN+rVV10": {"on_each_member's_sign": {"agree": 3, "disagree": 0}, "on_each_pair's_order": {"agree": 3, "disagree": 0}, "mean_difference": -8.6, "mean_absolute_difference_as_percent_of_the_mean_size": 2.2, "mean_absolute_difference_in_changes_between_members_as_percent_of_their_mean_size": 15.7}, "HSE06 against r²SCAN+rVV10": {"on_each_member's_sign": {"agree": 3, "disagree": 0}, "on_each_pair's_order": {"agree": 3, "disagree": 0}, "mean_difference": 2.7, "mean_absolute_difference_as_percent_of_the_mean_size": 0.7, "mean_absolute_difference_in_changes_between_members_as_percent_of_their_mean_size": 13.0}}}, {"quantity": "the barrier on the lowest free path found, in meV per formula unit", "methods_and_checks": ["DFT, from structures that the learned potential PET-MAD proposed. Each semilocal functional has its own relaxations, and any other method is a single point on those of r²SCAN+rVV10. A barrier is its top over the starting state, so it leaves out the larger climb from any lower structure on the way. On a free path the rows of atoms needn't reverse in step, so its barrier depends on the cell's size. The main method is r²SCAN+rVV10. The other methods have only the saddle that is highest in the main one. Barriers have no measured values. The nearest checks against measurements follow, for r²SCAN+rVV10. The steepest slope of a uniform reversal's energy against its polarisation, in stress-free cells, against alloy films' coercive fields: 4.0 times as large on 9 values (mark 50%). This missed our marks. In clamped AlScN it's 6 times. Films switch by nuclei and moving walls. That slope's relative changes, against those of coercive fields: the changes are 39% off; 12 of 14 go the right way. This met our marks."], "members": [{"member": "Mg", "r²SCAN+rVV10": 111.1, "r²SCAN": 105.6, "PBEsol": 104.2, "LDA": 110.9, "HSE06": 102.1}, {"member": "Ca", "r²SCAN+rVV10": 96.9, "r²SCAN": 91.8, "PBEsol": 91.1, "LDA": 97.4, "HSE06": 89.7}, {"member": "Zn", "r²SCAN+rVV10": 114.1, "r²SCAN": 108.0, "PBEsol": 106.5, "LDA": 114.0, "HSE06": 104.0}], "agreement": {"margin": 2.0, "all methods": {"on_each_member's_sign": {"agree": 3, "disagree": 0}, "on_each_pair's_order": {"agree": 2, "disagree": 0, "too_close_to_tell": 1}}, "r²SCAN against r²SCAN+rVV10": {"on_each_member's_sign": {"agree": 3, "disagree": 0}, "on_each_pair's_order": {"agree": 3, "disagree": 0}, "mean_difference": -5.57, "mean_absolute_difference_as_percent_of_the_mean_size": 5.2, "mean_absolute_difference_in_changes_between_members_as_percent_of_their_mean_size": 5.8}, "PBEsol against r²SCAN+rVV10": {"on_each_member's_sign": {"agree": 3, "disagree": 0}, "on_each_pair's_order": {"agree": 3, "disagree": 0}, "mean_difference": -6.77, "mean_absolute_difference_as_percent_of_the_mean_size": 6.3, "mean_absolute_difference_in_changes_between_members_as_percent_of_their_mean_size": 10.5}, "LDA against r²SCAN+rVV10": {"on_each_member's_sign": {"agree": 3, "disagree": 0}, "on_each_pair's_order": {"agree": 3, "disagree": 0}, "mean_difference": 0.0667, "mean_absolute_difference_as_percent_of_the_mean_size": 0.2, "mean_absolute_difference_in_changes_between_members_as_percent_of_their_mean_size": 4.1}, "HSE06 against r²SCAN+rVV10": {"on_each_member's_sign": {"agree": 3, "disagree": 0}, "on_each_pair's_order": {"agree": 2, "disagree": 0, "too_close_to_tell": 1}, "mean_difference": -8.77, "mean_absolute_difference_as_percent_of_the_mean_size": 8.2, "mean_absolute_difference_in_changes_between_members_as_percent_of_their_mean_size": 16.9}}}, {"quantity": "the polarisation that reverses by the layered hexagonal structure, in μC/cm²", "methods_and_checks": ["DFT, from structures that the learned potential PET-MAD proposed. Each semilocal functional has its own relaxations, and any other method is a single point on those of r²SCAN+rVV10. The nearest checks against measurements follow, for r²SCAN+rVV10. The polarisation, against the remanent one of AlScN, AlBN, AlYN, AlGdN, GaScN and ZnMgO films: 7% off on 15 values (mark 10%); the changes are 37% off; 6 of 6 go the right way. This met our marks."], "members": [{"member": "Mg", "r²SCAN+rVV10": 130.6, "r²SCAN": 130.1, "PBEsol": 130.3, "LDA": 133.0}, {"member": "Ca", "r²SCAN+rVV10": 126.6, "r²SCAN": 126.0, "PBEsol": 126.4, "LDA": 128.9}, {"member": "Zn", "r²SCAN+rVV10": 132.1, "r²SCAN": 131.5, "PBEsol": 131.8, "LDA": 134.6}], "agreement": {"margin": 0.3, "all methods": {"on_each_member's_sign": {"agree": 3, "disagree": 0}, "on_each_pair's_order": {"agree": 3, "disagree": 0}}, "r²SCAN against r²SCAN+rVV10": {"on_each_member's_sign": {"agree": 3, "disagree": 0}, "on_each_pair's_order": {"agree": 3, "disagree": 0}, "mean_difference": -0.567, "mean_absolute_difference_as_percent_of_the_mean_size": 0.4, "mean_absolute_difference_in_changes_between_members_as_percent_of_their_mean_size": 1.8}, "PBEsol against r²SCAN+rVV10": {"on_each_member's_sign": {"agree": 3, "disagree": 0}, "on_each_pair's_order": {"agree": 3, "disagree": 0}, "mean_difference": -0.267, "mean_absolute_difference_as_percent_of_the_mean_size": 0.2, "mean_absolute_difference_in_changes_between_members_as_percent_of_their_mean_size": 1.8}, "LDA against r²SCAN+rVV10": {"on_each_member's_sign": {"agree": 3, "disagree": 0}, "on_each_pair's_order": {"agree": 3, "disagree": 0}, "mean_difference": 2.4, "mean_absolute_difference_as_percent_of_the_mean_size": 1.8, "mean_absolute_difference_in_changes_between_members_as_percent_of_their_mean_size": 3.6}}}]}